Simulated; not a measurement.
{"formula": "Sc2MnInC", "space_group": "P4/mmm", "property": "relaxed structure and formation energy", "method": {"name": "r²SCAN", "program": "dft", "known_error": "On magnetic metals in our tests, it missed measured formation enthalpies by 0.08 eV per atom and volumes by 2% on average. Its competing phases and elements may have used any of our builds. Put on one zero, their energies agreed within 0.13 meV per atom in nine of ten, but about one magnetic run in fifty ended in another state."}, "notes": ["A learned potential took the relaxation's first steps, and DFT finished it. No distortion of lower symmetry was looked for, except any that an order of spins or orbitals brings, so the crystal may be unstable against one.", "The hull is built from a list of measured and predicted phases of these elements, in the same method. Most of those were relaxed by a learned potential and then loosely by DFT, which in a few left the potential's cell as it was.", "In our tests the cohesive energies of 22 transition metals missed by 0.4 eV per atom on average, and a compound carries its elements' errors in proportion.", "The states at the Fermi level are averaged over about 0.1 eV.", "Our list of phases has no other structure of this formula, so none was compared.", "r²SCAN can give a metal moments that are too large, or that the real one lacks, and can choose the wrong order."], "structure": {"cell": {"a": 4.567, "c": 4.049}, "sites": [["Sc", "2e", 0, 0.5, 0.5], ["Mn", "1a", 0, 0, 0], ["In", "1c", 0.5, 0.5, 0], ["C", "1b", 0, 0, 0.5]], "relaxed_in": "r²SCAN", "before_relaxation": {"source": "a calculated one from the Alexandria database", "space_group": "P4/mmm", "cell": {"a": 4.619, "c": 3.786}, "sites": [["Sc", "2e", 0, 0.5, 0.5], ["Mn", "1a", 0, 0, 0], ["In", "1c", 0.5, 0.5, 0], ["C", "1b", 0, 0, 0.5]]}}, "values": {"formation_energy_eV_per_atom": -0.6, "energy_above_hull_meV_per_atom": 0, "cohesive_energy_eV_per_atom": 4.86, "band_gap_eV": 0.0, "states_at_fermi_level_per_eV_per_atom": 0.34, "unenhanced_sommerfeld_coefficient_mJ_per_K2_per_mol_of_atoms": 0.81, "density_g_per_cm3": 5.34, "volume_Å3_per_atom": 16.89, "magnetic_order": "antiferromagnetic", "kind_of_order_is_decided_in_this_method": true, "net_moment_μB_per_formula_unit": 0.0, "dimensions_of_bonding": 3, "is_polar": false, "nearest_neighbours_Å": {"Mn–C": 2.02, "Sc–C": 2.28, "Sc–In": 3.05}, "neighbours": {"Sc": "2 C at 2.28 Å (180° apart), 4 Mn at 3.05 Å, 4 In at 3.05 Å and 4 Sc at 3.23 Å", "Mn": "2 C at 2.02 Å (180° apart), 8 Sc at 3.05 Å and 4 In at 3.23 Å", "In": "8 Sc at 3.05 Å and 4 Mn at 3.23 Å [cuboctahedron]", "C": "2 Mn at 2.02 Å (180° apart) and 4 Sc at 2.28 Å [CMn₂Sc₄ octahedron]"}, "lowest_mixture_of_other_formulas": [{"formula": "Sc3InC", "space_group": "Pm-3m", "share_of_atoms": 0.667, "formation_energy_eV_per_atom": -0.812, "structure_is_from": "the Materials Project"}, {"formula": "Mn3InC", "space_group": "Pm-3m", "share_of_atoms": 0.333, "formation_energy_eV_per_atom": -0.112, "structure_is_from": "the Materials Project"}], "energy_above_that_mixture_meV_per_atom": -21}, "notes_on_the_results": {"notes": ["The formation energy is relative to hcp Sc (ferromagnetic in r²SCAN, unlike the real metal; the moments lower that metal by about 40 meV per Sc atom), antiferromagnetic δ-Mn (lower in r²SCAN than its usual form), tetragonal In and graphite."]}, "run_times": {"relaxation_and_ground_state": ["The learned potential PET-OMat, first guess at the structure, which DFT may not use (5 atoms): 9 s on 4 vCPUs (AMD EPYC).", "r²SCAN single point, 13 runs (spin-polarised): from 6 s (5 atoms, 108 k-points) to 32 s (10 atoms, 512 k-points) on 4 vCPUs (AMD EPYC), summing to 3.0 min.", "r²SCAN relaxation, 2 runs (5 atoms, spin-polarised): 19 s (432 k-points, 4 steps) and 28 s (448 k-points, 7 steps) on 4 vCPUs (AMD EPYC).", "r²SCAN relaxation, 2 runs (10 atoms, 216 k-points, spin-polarised, 5 steps): 12 to 16 s each on 16 vCPUs (AMD EPYC).", "r²SCAN single point with band energies (10 atoms, 512 k-points, bands at 144 k-points, spin-polarised): 20 s on 16 vCPUs (AMD EPYC).", "Together these used 29 vCPU-minutes."]}}